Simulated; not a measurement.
{"formula": "Ba2Yb(BO3)2Cl", "space_group": "P2_1/m", "property": "band gap and magnetic moments under pressure", "method": {"name": "r²SCAN, from cells of slightly less and more volume with the shape and atoms relaxed, at 0 K", "program": "dft", "known_error": "In our tests of r²SCAN on nine mostly stiff crystals without moments, the gap's dE/d ln V was on average 1.0 eV from the measured one and its dE/dP 7 meV per GPa, though a soft crystal's error per GPa can be many times that, and those tests say nothing of a magnet's slopes."}, "notes": ["The slopes leave out spin–orbit coupling, which can change them.", "The remaining notes are on the crystal's structure and ground state.", "r²SCAN binds trivalent Yb too weakly, by about 0.6 eV for each Yb atom beyond its usual error, and divalent YbCl₂ by 0.4, in our tests against measurement. It also puts Yb's filled 4f levels too high, which narrows the gap of a compound of divalent Yb or closes it.", "Beside the open 4f shell of trivalent Ce, Eu or Yb, the gap in r²SCAN usually opens at the 4f levels, and was 4 to 8 times too narrow in our tests on five oxides.", "With spin–orbit coupling a gap in r²SCAN is usually too narrow, so it needn't be nearer the real one than the gap without.", "r²SCAN can choose the wrong magnetic order, or give one to a crystal that really has none."], "caution": "Some of these results are doubtful; see the notes after them.", "structure": {"cell": {"a": 6.399, "b": 5.275, "c": 11.246, "beta": 96.25}, "sites": [["Ba", "2e", 0.0915, 0.25, 0.2042], ["Ba", "2e", 0.3441, 0.25, 0.5767], ["Yb", "2e", 0.3477, 0.25, 0.9145], ["B", "2e", 0.6231, 0.25, 0.2715], ["B", "2e", 0.7885, 0.25, 0.9287], ["O", "2e", 0.4769, 0.25, 0.3522], ["O", "2e", 0.9938, 0.25, 0.91], ["O", "4f", 0.2917, 0.5263, 0.7657], ["O", "4f", 0.3276, 0.5297, 0.0653], ["Cl", "2e", 0.8517, 0.25, 0.5873]], "relaxed_in": "r²SCAN", "starting_structure": "a measured one from the Crystallography Open Database"}, "values": {"gap_slope_with_pressure_meV_per_GPa": 22.3, "gap_slope_with_log_volume_eV": -1.6, "least_direct_gap_slope_with_log_volume_eV": -0.54, "log_moment_slope_with_log_volume": 0.01, "hydrostatic_bulk_modulus_GPa": 71.9}, "ground_state": {"method": "r²SCAN", "program": "dft", "energy_above_hull_meV_per_atom": 0, "band_gap_eV": 0.93, "band_gap_with_spin_orbit_eV": 0.78, "magnetic_order": "ferromagnetic", "kind_of_order_is_decided_in_this_method": false}, "notes_on_the_results": {"notes": ["With 2% less and more volume (steps of 0.02 in ln V), and the shape and atoms relaxed, in the same magnetic order, the pressure changes by +1.51 and −1.37 GPa, which is a bulk modulus of 71.9 GPa. Each 1% of volume changes a by 0.18%, b by 0.18% and c by 0.60%, and the angles too.", "The r²SCAN gap changes by +30 meV when squeezed and by −34 meV when stretched, so dE/d ln V is −1.60 eV and dE/dP is 22.3 meV per GPa.", "The least direct gap changes by +10 meV when squeezed and by −12 meV when stretched, so its dE/d ln V is −0.54 eV and its dE/dP is 7.6 meV per GPa.", "The integral of the spin density's size, which is 0.09 μB per atom, changes by −0.02% when squeezed and by +0.02% when stretched, so d ln m/d ln V is 0.01. The net moment doesn't change.", "A slope of under 1 eV in the volume is within the method's error, so even its sign is unsure.", "The remaining notes are on the crystal's structure and ground state.", "The magnetic order is undecided, since the lowest states are too close to rank with confidence.", "The gap depends on the order: in r²SCAN and on the same k-points, another state, with opposed spins and no net moment, has a gap that is 0.15 eV wider."]}, "run_times": {"this_property": ["r²SCAN relaxation in a fixed cell, 9 runs (24 atoms, 108 k-points, spin-polarised): from 4.0 min (7 steps) to 15 min (10 steps) on 16 vCPUs (AMD EPYC), summing to 68 min.", "r²SCAN single point with band energies, 3 runs (24 atoms, 108 k-points, spin-polarised): from 1.9 min (bands at 35 k-points) to 2.6 min (bands at 57 k-points) on 16 vCPUs (AMD EPYC), summing to 6.8 min.", "Together these used 20 vCPU-hours."]}}